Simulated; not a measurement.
{"formula": "NaAlP2S6", "space_group": "Fdd2", "property": "second-order optical susceptibility", "method": {"name": "r²SCAN perturbation theory to third order, for the electrons at low frequency with the ions held", "program": "The DFT code, with our own scripts for the figures over directions", "known_error": "In our tests on 17 crystals with gaps over 1.5 eV in r²SCAN, a main entry was typically 15% from the one measured with infrared light and at worst 3 times it, in NaNO₂, and small entries were far rougher."}, "notes": ["The response has local fields but no excitons, and keeps r²SCAN's own gap, which is about 3.1 eV on its k-mesh, though a mesh can miss the band edges.", "d is half of χ⁽²⁾, in Voigt's notation with x, y and z along a, b and c. Symmetry, and Kleinman's at low frequency, gives the entries that aren't listed, and all change sign in the inverted crystal.", "A powder's d is Kurtz and Perry's root mean square over orientations, which ignores phase matching. The largest d is a size, without its sign.", "The remaining notes are on the crystal's structure and ground state.", "The gap in r²SCAN is typically 20 to 30% too narrow, by our tests."], "values": {"powder_d_pm_per_V": 2.14, "largest_d_with_pump_and_harmonic_polarised_alike_pm_per_V": 3.89, "light_polarised_for_that_d": "along c", "d_pm_per_V": {"d33": 3.89, "d31": -2.55, "d32": 0.73}, "refractive_indices_for_light_polarised": {"along a": 1.913, "along b": 2.034, "along c": 2.222}, "miller_ratio_pm_per_V": 0.063}, "structure": {"cell": {"a": 8.198, "b": 11.026, "c": 20.862}, "sites": [["Na", "8a", 0, 0, 0], ["Al", "8a", 0, 0, 0.3361], ["P", "16b", 0.1102, 0.4409, 0.6758], ["S", "16b", 0.0038, 0.2786, 0.8487], ["S", "16b", 0.03, 0.2392, 0.5099], ["S", "16b", 0.034, 0.267, 0.668]], "relaxed_in": "r²SCAN", "starting_structure": "a calculated one from the Materials Project"}, "ground_state": {"method": "r²SCAN", "program": "dft", "energy_above_hull_meV_per_atom": 0, "magnetic_order": "none"}, "notes_on_the_results": {"notes": ["Miller's ratio is the powder's d over the cube of the mean linear susceptibility. The run bounds its own numerical error at 0.01 pm/V in an entry of d."]}, "run_times": {"this_property": ["r²SCAN DFPT Raman tensors and χ⁽²⁾ with their ground state (20 atoms, 9 k-points, 4×4×4 k-mesh for the density and further k-points of its own for the field's response): 1.8 min on 16 vCPUs (Intel Xeon)."]}}